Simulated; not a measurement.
{"material": "amorphous Si₈₅B₁₅ oxide", "nominal_atomic_percent": {"B": 5.13, "O": 65.81, "Si": 29.06}, "how_its_cells_were_made": "The learned potential PET-MAD-S 1.6 cooled 6 melts of about 100 atoms (starting temperature 4300 to 4500 K) at 120 K/ps, with its pressure corrected to DFT's, to 45% of their starting temperature, and then to 300 K in a few ps. VASP, in r²SCAN+rVV10 without spin, then relaxed each glass's atoms and volume at 0 K. Springs kept the hot anions from pairing. So fast a quench leaves more disorder than a real glass has, and the composition may really crystallise or unmix.", "cell": "Number 4 of 6. One cell's values scatter about the glass's.", "atoms_in_the_cell": {"B": 4, "O": 64, "Si": 29}, "structure": {"method": "A learned potential's quench, last relaxed in r²SCAN+rVV10 by our DFT code.", "cubic_cell_side_angstrom": 11.405, "positions_angstrom": {"B": [[10.11, 1.41, 9.78], [2.81, 0.31, 9.87], [6.8, 8.91, 4.47], [4.7, 1.48, 2.38]], "O": [[2.73, 7.67, 3.07], [6.11, 4.02, 4.31], [11.14, 5.46, 4.59], [9.91, 5.04, 6.7], [0.68, 9.7, 1.09], [10.3, 5.36, 2.11], [1.53, 1.34, 4.43], [11.06, 3.15, 3.4], [7.11, 9.07, 3.15], [5.77, 7.37, 8.21], [9.54, 9.04, 1.83], [7.75, 9.67, 7.4], [1.03, 5.48, 7.13], [1.76, 0.55, 9.03], [11.28, 7.27, 0.69], [5.18, 4.83, 8.49], [0.17, 8.03, 3.15], [6.56, 0.41, 8.44], [3.48, 0.97, 2.75], [10.43, 1.36, 5.17], [9.03, 3.58, 0.09], [4.67, 10.35, 7.4], [8.76, 1.64, 9.8], [1.17, 8.08, 7.37], [10.53, 0.2, 9.35], [7.54, 8.4, 9.94], [3.43, 6.55, 7.32], [5.41, 8.01, 0.11], [7.69, 2.35, 2.99], [3.8, 5.11, 3.39], [0.57, 3.35, 5.84], [0.12, 4.73, 11.34], [4.86, 2.85, 2.3], [6.7, 3.32, 10.16], [8.3, 11.29, 2.44], [10.16, 8.74, 6.33], [1.14, 9.29, 5.08], [0.83, 9.65, 9.85], [7.69, 4.11, 7.85], [8.73, 4.5, 3.96], [3.82, 0.06, 5.18], [4.06, 0.66, 9.41], [1.52, 5.56, 2.03], [0.38, 10.54, 7.34], [8.05, 2.57, 5.55], [9.85, 2.64, 7.47], [5.48, 10.02, 9.99], [8.38, 7.25, 7.67], [8.82, 0.43, 6.9], [5.75, 0.63, 2.31], [3.8, 2.72, 4.66], [7.36, 1.54, 0.55], [3.83, 6.63, 9.88], [7.26, 9.79, 0.65], [9.94, 4.57, 9.26], [5.56, 9.32, 4.98], [2.62, 11.06, 11.07], [1.87, 6.86, 5.19], [10.99, 2.35, 10.26], [6.44, 0.1, 5.88], [2.73, 8.46, 11.37], [7.27, 5.85, 9.69], [7.76, 8.3, 5.24], [3.8, 6.31, 1.08]], "Si": [[11.08, 8.55, 1.69], [4.63, 3.73, 3.67], [5.06, 10.63, 5.82], [0.24, 2.28, 4.66], [9.31, 4.12, 7.86], [4.54, 6.34, 8.47], [7.3, 1.1, 2.09], [0.51, 10.93, 8.89], [6.66, 4.48, 9.05], [2.98, 6.16, 2.44], [1.48, 8.01, 4.1], [0.15, 5.75, 1.18], [7.94, 2.54, 10.87], [8.08, 9.73, 2.04], [6.43, 9.08, 10.88], [8.57, 8.49, 6.63], [7.6, 3.38, 4.22], [10.28, 4.6, 3.51], [7.39, 11.23, 7.18], [10.4, 3.83, 10.63], [9.29, 1.78, 6.23], [3.94, 7.39, 11.3], [0.32, 9.17, 6.5], [7.27, 7.24, 8.85], [11.4, 4.85, 6.08], [3.14, 1.26, 4.31], [5.17, 11.06, 8.81], [1.71, 9.7, 11.23], [1.93, 6.77, 6.81]]}}, "density": {"method": "The volume that VASP's r²SCAN+rVV10 gave after the learned potential's quench.", "known_error": "It was 4% from the measured density (root mean square) in 45 oxide glasses and dense films.", "g_per_cm3": 2.11}, "thermal_conductivity": {"method": "Calculated by the harmonic theory of Allen and Feldman, in r²SCAN+rVV10 without spin, by our plane-wave PAW DFT code. That relaxed the cell's atoms again at its volume, to 0.003 eV/Å, and found its force constants by perturbation theory, at 500 eV and Γ. They were interpolated to 4×4×4 wavevectors, with the long-ranged forces of the Born charges. A mode's diffusivity sums its couplings to the others by the heat flux, and we gave that sum's delta function a Gaussian's standard deviation of 1.6 meV, which is four spacings of the lower half of the modes. The modes have Bose–Einstein statistics, and the structure is frozen at every temperature. Anharmonicity, the long free paths of sound waves, any electrons' heat and a film's interfaces are left out.", "known_error": "It usually reads low, and it failed its check on films. For about 55 bulk oxide glasses at room temperature, it gave a median 0.8 of the measured value, and 0.65 to 1.1 for eight in ten. About a quarter of those were measured as diffusivities, which we multiplied by our own heat capacities. For 19 oxide and nitride films the median was 0.8 too, but that range was 0.5 to 1.6, and it predicted the changes between one laboratory's films no better than assuming none. In–Zn and In–Ga–Zn oxides read 0.45 to 0.75, and no oxide of Hf or Zr could be checked. Other temperatures are nearly unchecked, and the cold values can be much lower still, as Si₃N₄'s was at 100 K.", "at_300_k_w_per_m_k": 0.821, "along_x_y_and_z_at_300_k_w_per_m_k": [0.965, 0.654, 0.842], "by_temperature_w_per_m_k": {"100 K": 0.407, "150 K": 0.564, "200 K": 0.676, "250 K": 0.758, "300 K": 0.821, "400 K": 0.909, "500 K": 0.965, "600 K": 1.0}}, "dielectric_response": {"method": "Perturbation theory in r²SCAN+rVV10 by our DFT code, on a shifted 2×2×2 mesh, with the ions' part from the harmonic modes at Γ. One soft mode can dominate that part in a cell.", "known_error": "These weren't themselves checked against measurements. In 356 oxide cells both constants were a median 2% above those of a method in VASP, whose static constant erred by about 25% against measured oxides. That one was 1.6 to 1.8 times too high for five of nine films with much La or Zr, and only 0.4 to 0.6 of the four highest measured constants, those of Nb₂O₅, SrTa₂O₆, LaLuO₃ and a bismuth borate.", "electronic_dielectric_constant": 2.08, "static_dielectric_constant": 3.5, "mean_born_charges_e": {"B": 2.12, "O": -1.56, "Si": 3.14}}, "run_times": ["r²SCAN+rVV10 relaxation, perturbation theory with a field and Allen–Feldman sums in our DFT code (97 atoms): 382 s on 16 vCPUs (Intel Xeon)."]}